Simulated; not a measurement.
{"formula": "Sr2ScSnO6", "space_group": "Fm-3m", "property": "relaxed structure and formation energy", "method": {"name": "r²SCAN", "program": "dft", "known_error": "On oxides and halides in our tests, it missed measured formation enthalpies by 0.07 eV per atom and volumes by 1% on average. Its competing phases and elements may have used any of our builds. Put on one zero, their energies agreed within 0.13 meV per atom in nine of ten, but about one magnetic run in fifty ended in another state."}, "notes": ["A learned potential took the relaxation's first steps, and DFT finished it. No distortion of lower symmetry was looked for, except any that an order of spins or orbitals brings, so the crystal may be unstable against one.", "The values with spin–orbit coupling rest on a further run, with no atom moved and the spins started along c. All the others leave it out.", "The hull is built from a list of measured and predicted phases of these elements, in the same method. Most of those were relaxed by a learned potential and then loosely by DFT, which in a few left the potential's cell as it was.", "In our tests the cohesive energies of 22 transition metals missed by 0.4 eV per atom on average, and a compound carries its elements' errors in proportion.", "The states at the Fermi level are averaged over about 0.1 eV.", "Our list of phases has no other structure of this formula, so none was compared.", "r²SCAN can give a metal moments that are too large, or that the real one lacks, and can choose the wrong order."], "caution": "Some of these results are doubtful; see the notes after them.", "structure": {"cell": {"a": 8.17}, "sites": [["Sr", "8c", 0.25, 0.25, 0.25], ["Sc", "4a", 0, 0, 0], ["Sn", "4b", 0.5, 0.5, 0.5], ["O", "24e", 0.2518, 0, 0]], "relaxed_in": "r²SCAN", "before_relaxation": {"source": "a calculated one from the Alexandria database", "space_group": "Fm-3m", "cell": {"a": 8.257}, "sites": [["Sr", "8c", 0.25, 0.25, 0.25], ["Sc", "4a", 0, 0, 0], ["Sn", "4b", 0.5, 0.5, 0.5], ["O", "24e", 0.2512, 0, 0]]}}, "values": {"formation_energy_eV_per_atom": -2.754, "energy_above_hull_meV_per_atom": 78, "cohesive_energy_eV_per_atom": 5.55, "band_gap_eV": 0.0, "states_at_fermi_level_per_eV_per_atom": 0.43, "unenhanced_sommerfeld_coefficient_mJ_per_K2_per_mol_of_atoms": 1.02, "density_g_per_cm3": 5.3, "volume_Å3_per_atom": 13.63, "magnetic_order": "ferromagnetic", "kind_of_order_is_decided_in_this_method": true, "net_moment_μB_per_formula_unit": 1.0, "formation_energy_with_spin_orbit_eV_per_atom": -2.752, "band_gap_with_spin_orbit_eV": 0.0, "states_at_fermi_level_with_spin_orbit_per_eV_per_atom": 0.44, "dimensions_of_bonding": 3, "is_polar": false, "nearest_neighbours_Å": {"Sn–O": 2.03, "Sc–O": 2.06, "Sr–O": 2.89}, "neighbours": {"Sr": "12 O at 2.89 Å [SrO₁₂ cuboctahedron]", "Sc": "6 O at 2.06 Å [ScO₆ octahedron]", "Sn": "6 O at 2.03 Å [SnO₆ octahedron]", "O": "1 Sn at 2.03 Å, 1 Sc at 2.06 Å (Sn–O–Sc 180°) and 4 Sr at 2.89 Å"}, "shortest_distances_of_other_pairs_Å": {"Sr–Sc": 3.54, "Sr–Sn": 3.54}, "lowest_mixture_of_other_formulas": [{"formula": "SrSnO3", "space_group": "Pnma", "share_of_atoms": 0.5, "formation_energy_eV_per_atom": -2.482, "structure_is_from": "the Materials Project"}, {"formula": "SrSc2O4", "space_group": "Pnma", "share_of_atoms": 0.35, "formation_energy_eV_per_atom": -3.647, "structure_is_from": "the Materials Project"}, {"formula": "SrO2", "space_group": "C2/c", "share_of_atoms": 0.15, "formation_energy_eV_per_atom": -2.097, "structure_is_from": "OQMD"}], "energy_above_that_mixture_meV_per_atom": 78}, "notes_on_the_results": {"notes": ["Through its 12 O, Sr shares faces with 6 Sr, 4 Sc and 4 Sn, and corners with 12 Sr. Through its 6 O, Sc shares faces with 8 Sr, and corners with 6 Sn. Through its 6 O, Sn shares faces with 8 Sr, and corners with 6 Sc.", "The formation energy is relative to fcc Sr (ferromagnetic in r²SCAN, unlike the real metal; the moments lower that metal by about 8 meV per Sr atom), hcp Sc (ferromagnetic in r²SCAN, unlike the real metal; the moments lower that metal by about 40 meV per Sc atom), grey Sn and O₂ molecules.", "The SrO₂ in the mixture lies 9 meV per atom below a measured form, which is in space group I4/mmm (COD 1010114).", "The crystal's carriers and moments are those of holes in its anions' p bands. A functional without exact exchange spreads such holes too far, and so can a hybrid on the same symmetric structure. A real crystal would probably trap them, on single anions or in bonds between two, and not be a magnetic metal."]}, "run_times": {"relaxation_and_ground_state": ["The learned potential PET-MAD, first guess at the structure, which DFT may not use (10 atoms): 14 s on 4 vCPUs (AMD EPYC).", "r²SCAN single point, 12 runs: from 5 s (10 atoms, 5×5×5 k-mesh, light settings) to 42 s (20 atoms, 64 k-points, spin-polarised, light settings) on 4 vCPUs (AMD EPYC), summing to 3.1 min.", "r²SCAN single point (20 atoms, 64 k-points, spin-polarised, light settings): 20 s on 16 vCPUs (AMD EPYC).", "r²SCAN relaxation (10 atoms, 7×7×7 k-mesh, spin-polarised, 2 steps): 6 s on 16 vCPUs (AMD EPYC).", "r²SCAN single point with band energies (10 atoms, 9×9×9 k-mesh, bands at 72 k-points, spin-polarised): 11 s on 16 vCPUs (AMD EPYC).", "r²SCAN single point with band energies (10 atoms, 9×9×9 k-mesh, bands at 2 k-points, spin-polarised): 15 s on 4 vCPUs (AMD EPYC).", "r²SCAN single point with density of states (10 atoms, 5×5×5 k-mesh, 10×10×10 k-mesh for the density of states, spin-polarised): 17 s on 4 vCPUs (AMD EPYC).", "r²SCAN+SOC single point with density of states (10 atoms, 5×5×5 k-mesh, 10×10×10 k-mesh for the density of states): 19 s on 16 vCPUs (AMD EPYC).", "Together these used 30 vCPU-minutes."]}}